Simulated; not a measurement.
{"formula": "NaCuPO4", "space_group": "P2_1/c", "property": "refractive index and optical absorption", "method": {"name": "r²SCAN by independent particles, moved to HSE06's gap, without excitons, local fields, phonons or spin–orbit coupling", "program": "dft", "known_error": "We have no test on magnets, and in our tests on 54 other crystals with direct gaps over 1.2 eV, it missed the refractive index measured below the gap by 3% on average."}, "notes": ["The onsets share the error of HSE06's gap. In our tests on nine magnetic oxides of copper, HSE06's gap was always wider than the measured one, by 1.4 eV on average.", "The remaining notes are on the crystal's structure and ground state.", "r²SCAN can choose the wrong magnetic order, or give one to a crystal that really has none."], "caution": "Some of these results are doubtful; see the notes after them.", "structure": {"cell": {"a": 5.01, "b": 8.874, "c": 7.983, "beta": 120.29}, "sites": [["Na", "4e", 0.1527, 0.1429, 0.696], ["Cu", "2a", 0, 0, 0], ["Cu", "2d", 0.5, 0, 0.5], ["P", "4e", 0.3486, 0.6764, 0.3018], ["O", "4e", 0.075, 0.6247, 0.3242], ["O", "4e", 0.2913, 0.6062, 0.1093], ["O", "4e", 0.3427, 0.6484, 0.7842], ["O", "4e", 0.3319, 0.1345, 0.029]], "relaxed_in": "r²SCAN", "starting_structure": "a measured one from the Crystallography Open Database"}, "values": {"refractive_index_at_long_wavelengths": 1.71, "electronic_permittivity": 2.94, "refractive_index_at_589_nm": 1.74, "refractive_index_at_589_nm_by_polarisation": {"at 53° from a": 1.68, "along b": 1.74, "at 23° from c": 1.8}, "birefringence_at_long_wavelengths": 0.099, "birefringence_at_589_nm": 0.119, "abbe_number": 30, "onset_of_direct_absorption_at_1_per_μm_eV": 3.84, "onset_above_band_gap_eV": 0.1, "onset_of_direct_absorption_at_10_per_μm_eV": 4.38, "direct_absorption_at_589_nm_per_μm": 0, "efficiency_of_an_ideal_solar_cell_0.5_μm_thick_by_direct_absorption_percent": 0.2}, "ground_state": {"method": "r²SCAN", "program": "dft", "energy_above_hull_meV_per_atom": 0, "magnetic_order": "antiferromagnetic"}, "notes_on_the_results": {"notes": ["Every transition is moved up by 2.57 eV, which makes the least direct gap 3.81 eV, as in HSE06. The band gap in HSE06 is 3.74 eV, and without phonons nothing is absorbed between the two.", "The transition across r²SCAN's least direct gap, at Γ, is forbidden or nearly so: its Kane energy 2|p|²/m is under 0.01 eV. No transition at that point up to 3.0 eV higher has a mean Kane energy of 1 eV.", "Some polarisation reaches 1 per μm at 3.82 eV, and at 4.33 eV all of them do, a spread of 0.51 eV. The first polarisation lies along b and the last at 16° from b, 16° apart. In between, the strongest absorption falls back to 0.05 per μm, at 4.07 eV.", "Up to 11 eV, the mean ε₂, smoothed by 0.1 eV, has peaks of 1.5 at 4.8 eV, 1.6 at 5.3 eV and 0.84 at 7.0 eV.", "The shift exceeds the gap that it corrects, so the strength of the absorption near the edge is uncertain. Where that absorption is strong, the index is uncertain too, even at long wavelengths. In a magnet one shift for all transitions is crude, and those within an ion's own shell, which colour many such crystals, are missing. Local fields, which are strong in a molecule or a molecular ion, would lower the index most along its bonds, and can halve the birefringence.", "The remaining notes are on the crystal's structure and ground state.", "Without a U, the gap in r²SCAN of a compound with moments on an open d shell can be several times too narrow."]}, "run_times": {"this_property": ["HSE06 single point with band energies (28 atoms, 24 k-points, bands at 6 k-points, spin-polarised): 80 s on 16 vCPUs (AMD EPYC).", "r²SCAN single point with independent-particle optics (28 atoms, 144 k-points, 72-point k-mesh for the optics, 186 bands, k·p interpolation between the k-points, spin-polarised): 74 s on 16 vCPUs (AMD EPYC).", "r²SCAN single point with independent-particle optics (28 atoms, 144 k-points, 1 k-point for the optics, 35 empty bands, spin-polarised): 56 s on 16 vCPUs (AMD EPYC).", "Together these used 56 vCPU-minutes."]}}